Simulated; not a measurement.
{"formula": "PbFe3O(PO4)3", "space_group": "P2_1/m", "property": "band gap and magnetic moments under pressure", "method": {"name": "r²SCAN+U (U = 2.5 eV on Fe), from cells of slightly less and more volume with the shape and atoms relaxed, at 0 K", "program": "dft", "known_error": "In our tests of r²SCAN on nine mostly stiff crystals without moments, the gap's dE/d ln V was on average 1.0 eV from the measured one and its dE/dP 7 meV per GPa, though a soft crystal's error per GPa can be many times that, and those tests say nothing of a magnet's slopes."}, "notes": ["The slopes leave out spin–orbit coupling, which can change them.", "The remaining notes are on the crystal's structure and ground state.", "In our tests on oxides, the gap in r²SCAN with a U missed measured ones by 0.5 eV on average, and was about as often too wide as too narrow.", "r²SCAN+U can choose the wrong magnetic order, or give one to a crystal that really has none."], "caution": "Some of these results are doubtful; see the notes after them.", "values": {"gap_slope_with_pressure_meV_per_GPa": 0.5, "gap_slope_with_log_volume_eV": -0.04, "least_direct_gap_slope_with_log_volume_eV": null, "log_moment_slope_with_log_volume": 0.05, "hydrostatic_bulk_modulus_GPa": 85.4}, "structure": {"cell": {"a": 7.615, "b": 6.385, "c": 10.411, "beta": 99.86}, "sites": [["Pb", "2e", 0.3359, 0.25, 0.7991], ["Fe", "2a", 0, 0, 0], ["Fe", "2e", 0.3466, 0.25, 0.1959], ["Fe", "2e", 0.7879, 0.25, 0.4414], ["P", "2e", 0.2161, 0.25, 0.4785], ["P", "2e", 0.6862, 0.25, 0.1152], ["P", "2e", 0.7458, 0.25, 0.7633], ["O", "2e", 0.0223, 0.25, 0.406], ["O", "2e", 0.122, 0.25, 0.0903], ["O", "2e", 0.3439, 0.25, 0.382], ["O", "2e", 0.4933, 0.25, 0.0416], ["O", "2e", 0.6535, 0.25, 0.2583], ["O", "2e", 0.7963, 0.25, 0.6286], ["O", "2e", 0.9205, 0.25, 0.8673], ["O", "4f", 0.2103, 0.5538, 0.9124], ["O", "4f", 0.2505, 0.0579, 0.5702], ["O", "4f", 0.3685, 0.5614, 0.2109]], "relaxed_in": "r²SCAN+U (U = 2.5 eV on Fe)", "starting_structure": "a calculated one from the Materials Project"}, "ground_state": {"method": "r²SCAN+U", "program": "dft", "energy_above_hull_meV_per_atom": 0, "band_gap_eV": 2.29, "band_gap_with_spin_orbit_eV": 2.27, "magnetic_order": "ferrimagnetic", "kind_of_order_is_decided_in_this_method": false}, "notes_on_the_results": {"notes": ["With 2% less and more volume (steps of 0.02 in ln V), and the shape and atoms relaxed, in the same magnetic order, the pressure changes by +1.80 and −1.61 GPa, which is a bulk modulus of 85.4 GPa. Each 1% of volume changes a by 0.63%, b by 0.15% and c by 0.16%, and the angles too.", "The r²SCAN+U gap changes by +1 meV when squeezed and by −1 meV when stretched, so dE/d ln V is −0.04 eV and dE/dP is 0.5 meV per GPa.", "The least direct gap changes by +21 meV when squeezed and by −65 meV when stretched. Those make no single slope. The squeezed side alone gives a dE/d ln V of −1.04 eV and the stretched side −3.26, and neither counts as a result.", "The integral of the spin density's size, which is 0.72 μB per atom, changes by −0.10% when squeezed and by +0.10% when stretched, so d ln m/d ln V is 0.05. The net moment doesn't change.", "A slope of under 1 eV in the volume is within the method's error, so even its sign is unsure.", "The remaining notes are on the crystal's structure and ground state.", "The magnetic order is undecided, since the lowest states are too close to rank with confidence."]}, "run_times": {"this_property": ["r²SCAN+U relaxation in a fixed cell, 7 runs (40 atoms, 80 k-points, spin-polarised): from 58 s (4 steps) to 3.8 min (7 steps) on 16 vCPUs, summing to 12 min.", "r²SCAN+U single point with band energies, 3 runs (40 atoms, 80 k-points, spin-polarised): from 48 s to 97 s (both of those: bands at 41 k-points) on 16 vCPUs, summing to 3.3 min.", "Together these used 4.0 vCPU-hours."]}}